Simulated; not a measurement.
{"material": "amorphous Hf₃₅Te₆₅ oxide", "family": "optical oxide films and glasses", "design": {"base": "Te", "second": "Hf", "second_percent": 35, "third": null, "third_percent": 0, "fourth": null, "fourth_percent": 0}, "nominal_atomic_percent": {"Hf": 11.67, "O": 66.67, "Te": 21.67}, "method": "One cell of this glass, which learned potentials quenched from the melt and DFT then relaxed. One cell's values scatter about the glass's. Springs kept the hot anions from pairing. So fast a quench leaves more disorder than a real glass has, and the composition may really crystallise or unmix. VASP then calculated the cells in r²SCAN+rVV10 at one k-point, without spin. A cell counts as relaxed if no force is over 0.15 eV/Å. A learned potential proposes how the ions follow a strain or a field, and directions in which it slides are pinned. That can leave one cell's modulus a fifth too high. The moduli are Voigt's averages, an upper bound. Neighbours are counted within 1.32 times the cation's usual distance to its three nearest anions, and their means are over the cations. The mean bond length averages each kind of bond's median. The formation energy is from the elements' crystals and molecules, whose runs had their own cutoff and k-meshes, with no correction. The electrons' responses are plain r²SCAN's. The spectrum is of independent electrons on a finer mesh, with the empty bands raised by HSE06's shift. Tauc's line is fitted where α is 30,000 to 200,000 per cm, and no gap is given where it ends well below the cells' lowest transitions. The index is at 633 nm, from ε∞ in a finite field, with that spectrum's dispersion.", "check_against_measurements": {"summary": "Against measurements on dense films and bulk glasses of oxides and oxynitrides, this method's mean error, and its root-mean-square error in a change, were: density 1% low and 5% (45 cases); Young's modulus 18% low and 21% (29 cases); index 1% high and 3% (34 cases); dielectric constant κ 3% low and 37% (76 cases); Tauc gap 13% low and 23% (31 cases, and 1 with no value). Over amorphous materials of all sorts, they were 1% high and 2% for 50 bond lengths, and 1% high and 13% for 53 coordination numbers. No formation energy or thermal conductivity was compared.", "properties": {"density": {"bar": "met", "least_change_taken_as_resolved": "12%"}, "Young's modulus": {"bar": "missed, with an error in a change of 21% (23% among films), against a bar of 11% and 64% for predicting no change", "least_change_taken_as_resolved": "26%"}, "refractive index": {"bar": "missed, with an error in a change of 4.1% among films, against a bar of 3.5% and 19% for predicting no change", "least_change_taken_as_resolved": "7%"}, "dielectric constant κ": {"bar": "missed, with an error in a change of 37% (45% among films), against a bar of 15% and 90% for predicting no change", "least_change_taken_as_resolved": "57%"}, "Tauc gap": {"bar": "missed, with an error in a change of 23%, against a bar of 9% and 39% for predicting no change", "least_change_taken_as_resolved": "26%"}, "mean bond length": {"bar": "missed, with an error in a change of 2.7% among films, against a bar of 2% and 22% for predicting no change", "least_change_taken_as_resolved": "4%"}, "mean coordination number": {"bar": "missed, with an error in a change of 13% (15% among films), against a bar of 10% and 69% for predicting no change", "least_change_taken_as_resolved": "17%"}}}, "atoms_in_the_cell": {"Hf": 11, "O": 66, "Te": 22}, "density_g_per_cm3": 6.564, "youngs_modulus_gpa": 53.385, "mean_coordination": 4.727, "mean_bond_length_angstrom": 2.023, "formation_energy_ev_per_atom": -1.957, "static_dielectric_constant": 17.607, "refractive_index": 2.152, "tauc_gap_ev": 3.488, "bulk_modulus_gpa": 39.716, "shear_modulus_gpa": 20.919, "electronic_dielectric_constant": 4.387, "hse06_gap_between_levels_at_gamma_ev": 3.38, "failures": [], "structure_from_the_learned_potential": {"cubic_cell_side_angstrom": 11.416, "positions_angstrom": {"Hf": [[10.395, 3.671, 2.684], [5.796, 9.107, 2.908], [1.594, 5.408, 2.984], [8.234, 2.235, 4.805], [9.726, 5.792, 0.542], [3.088, 2.879, 5.786], [9.209, 10.181, 4.277], [6.241, 4.922, 5.265], [8.642, 7.089, 3.521], [6.795, 3.332, 1.941], [3.194, 8.88, 8.742]], "O": [[7.283, 9.018, 9.473], [2.923, 4.55, 1.742], [9.353, 1.831, 9.61], [11.323, 6.772, 10.961], [5.623, 9.613, 4.893], [8.211, 10.0, 6.216], [1.599, 8.435, 7.643], [2.216, 8.342, 10.54], [2.661, 4.644, 4.699], [9.829, 3.617, 0.51], [10.506, 10.986, 5.773], [1.743, 7.165, 1.703], [6.055, 10.903, 7.398], [9.101, 5.317, 2.53], [4.44, 10.22, 9.907], [0.706, 3.949, 6.539], [2.016, 5.427, 8.752], [9.826, 7.595, 1.849], [11.104, 1.742, 1.963], [7.913, 5.94, 4.967], [8.752, 7.509, 11.095], [8.084, 0.407, 4.188], [7.812, 9.044, 3.452], [10.033, 3.164, 4.736], [10.332, 8.928, 7.625], [3.985, 1.545, 10.739], [2.035, 10.444, 1.699], [7.343, 2.343, 0.136], [1.681, 1.35, 5.763], [0.08, 5.086, 1.641], [3.128, 10.93, 7.548], [7.433, 3.534, 6.364], [6.69, 7.206, 2.505], [2.45, 1.773, 1.264], [4.941, 6.54, 4.834], [8.486, 10.115, 0.673], [3.551, 1.987, 3.941], [3.906, 8.44, 2.737], [7.294, 5.119, 0.79], [11.167, 5.407, 4.26], [9.188, 5.314, 9.908], [8.564, 2.636, 2.68], [9.887, 8.174, 4.761], [5.479, 1.843, 2.055], [0.268, 0.214, 8.107], [4.47, 4.358, 6.31], [6.538, 3.123, 4.147], [10.369, 10.219, 2.579], [2.039, 10.979, 10.22], [5.654, 4.87, 2.833], [1.052, 3.298, 3.374], [2.652, 2.828, 7.893], [2.153, 7.01, 4.323], [2.702, 10.435, 4.563], [6.286, 6.035, 7.243], [4.908, 10.903, 2.621], [5.085, 3.884, 0.362], [4.609, 1.618, 6.352], [5.944, 9.118, 0.761], [4.351, 8.662, 7.086], [8.8, 1.521, 6.863], [4.146, 7.091, 9.125], [11.185, 6.445, 6.899], [6.566, 6.281, 9.917], [10.634, 10.844, 10.592], [6.488, 1.922, 8.575]], "Te": [[1.342, 1.48, 2.84], [3.294, 3.334, 0.266], [6.139, 9.09, 6.605], [9.522, 10.755, 7.406], [1.753, 6.672, 11.234], [5.199, 1.005, 3.713], [8.338, 6.928, 9.351], [1.734, 10.958, 6.201], [10.218, 9.267, 0.933], [10.463, 4.814, 5.891], [6.888, 10.124, 10.919], [9.131, 1.869, 0.114], [3.582, 11.194, 11.412], [3.31, 6.201, 5.683], [4.814, 0.802, 8.031], [5.728, 6.033, 1.325], [2.165, 9.101, 3.033], [8.085, 2.804, 8.111], [0.425, 0.624, 9.923], [1.18, 3.842, 8.466], [0.115, 8.202, 6.319], [5.211, 5.603, 8.717]]}}, "structure_relaxed_by_dft": {"cubic_cell_side_angstrom": 11.38, "positions_angstrom": {"Hf": [[10.369, 3.655, 2.675], [5.767, 9.084, 2.89], [1.601, 5.413, 2.993], [8.208, 2.219, 4.801], [9.735, 5.759, 0.506], [3.021, 2.917, 5.781], [9.158, 10.155, 4.259], [6.217, 4.894, 5.223], [8.616, 7.06, 3.483], [6.757, 3.293, 1.932], [3.177, 8.835, 8.687]], "O": [[7.269, 8.925, 9.429], [2.924, 4.533, 1.761], [9.317, 1.842, 9.592], [11.337, 6.722, 10.917], [5.605, 9.608, 4.864], [8.172, 9.994, 6.204], [1.573, 8.367, 7.623], [2.249, 8.286, 10.492], [2.709, 4.679, 4.679], [9.789, 3.588, 0.51], [10.445, 10.976, 5.743], [1.722, 7.165, 1.704], [5.992, 10.872, 7.34], [9.101, 5.303, 2.49], [4.451, 10.16, 9.835], [0.74, 4.019, 6.515], [1.93, 5.413, 8.843], [9.808, 7.585, 1.829], [11.106, 1.771, 1.946], [7.933, 5.845, 4.912], [8.734, 7.456, 11.031], [8.002, 0.403, 4.169], [7.773, 9.017, 3.423], [10.006, 3.177, 4.727], [10.297, 8.948, 7.599], [3.931, 1.486, 10.725], [2.002, 10.377, 1.659], [7.317, 2.299, 0.17], [1.649, 1.36, 5.788], [0.119, 5.039, 1.63], [3.112, 10.888, 7.502], [7.378, 3.485, 6.351], [6.658, 7.174, 2.486], [2.447, 1.782, 1.322], [4.957, 6.555, 4.809], [8.508, 10.037, 0.632], [3.469, 1.992, 3.943], [3.868, 8.425, 2.71], [7.245, 5.088, 0.811], [11.132, 5.426, 4.258], [9.185, 5.264, 9.865], [8.533, 2.635, 2.699], [9.821, 8.16, 4.743], [5.38, 1.867, 2.086], [0.242, 0.186, 8.088], [4.454, 4.371, 6.307], [6.492, 3.072, 4.138], [10.336, 10.197, 2.562], [2.05, 10.882, 10.142], [5.627, 4.847, 2.847], [1.051, 3.284, 3.447], [2.611, 2.883, 7.9], [2.168, 7.024, 4.333], [2.718, 10.46, 4.522], [6.295, 5.995, 7.203], [4.898, 10.88, 2.573], [5.046, 3.86, 0.372], [4.549, 1.657, 6.349], [5.967, 9.095, 0.746], [4.322, 8.624, 7.012], [8.839, 1.56, 6.86], [4.166, 7.047, 9.056], [11.053, 6.454, 6.886], [6.575, 6.194, 9.853], [10.65, 10.904, 10.638], [6.504, 1.858, 8.527]], "Te": [[1.344, 1.488, 2.873], [3.263, 3.299, 0.3], [6.11, 9.073, 6.569], [9.482, 10.761, 7.383], [1.789, 6.635, 11.207], [5.112, 0.993, 3.715], [8.327, 6.867, 9.3], [1.741, 10.925, 6.151], [10.244, 9.242, 0.93], [10.417, 4.806, 5.87], [6.924, 10.06, 10.856], [9.106, 1.839, 0.125], [3.59, 11.085, 11.346], [3.335, 6.232, 5.675], [4.794, 0.817, 8.001], [5.691, 5.995, 1.336], [2.132, 9.074, 3.011], [8.06, 2.816, 8.1], [0.496, 0.634, 9.876], [1.11, 3.847, 8.457], [0.095, 8.183, 6.312], [5.212, 5.552, 8.659]]}}, "run_times": ["melt and quench on the learned potential PET-MAD-S 1.6 (with VASP's single points, to correct its pressure), 6 runs (99 to 102 atoms): 7,448 to 8,954 s each on 4 vCPUs (AMD EPYC).", "r²SCAN+rVV10 relaxation in VASP, 6 runs (99 to 102 atoms): 365 to 1,211 s each on 16 vCPUs (AMD EPYC, Intel Xeon).", "r²SCAN response to a field in VASP, 4 runs (99 to 102 atoms): 797 to 2,673 s each on 16 vCPUs (AMD EPYC, Intel Xeon).", "r²SCAN+rVV10 force constants in VASP, 4 runs (99 to 102 atoms): 390 to 712 s each on 16 vCPUs (AMD EPYC, Intel Xeon).", "r²SCAN+rVV10 elastic constants in VASP, 6 runs (99 to 102 atoms): 799 to 1,484 s each on 16 vCPUs (AMD EPYC, Intel Xeon).", "HSE06 levels in VASP, 4 runs (99 to 102 atoms): 180 to 331 s each on 16 vCPUs (AMD EPYC, Intel Xeon).", "r²SCAN optical spectrum in VASP, 4 runs (99 to 102 atoms): 568 to 1,104 s each on 16 vCPUs (AMD EPYC)."]}